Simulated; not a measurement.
{"formula": "Tl2HgNp3O12", "space_group": "C2/m", "property": "refractive index and optical absorption", "method": {"name": "r²SCAN by independent particles, moved to HSE06's gap, without excitons, local fields, phonons or spin–orbit coupling", "program": "dft", "known_error": "We have no test on magnets, and in our tests on 54 other crystals with direct gaps over 1.2 eV, it missed the refractive index measured below the gap by 3% on average."}, "notes": ["Spin–orbit coupling, which is left out, splits a partly filled f shell, and may change the gap and this spectrum markedly.", "The onsets share the error of HSE06's gap. We have no test on such magnets, and in our tests on four magnetic dioxides of actinides HSE06 missed the measured gap by 0.3 eV on average.", "Coordinates of k are in the reciprocal axes of the conventional cell.", "The remaining notes are on the crystal's structure and ground state.", "A partly filled 5f shell has several states in r²SCAN, and a calculation can end in one that is up to 0.1 eV per atom above the lowest, with another gap and another ranking of the magnetic orders. An order of the 5f electrons can distort a crystal far more here than it really does: in our tests it strained a cubic one by 3.5%.", "The ground state's moments on neptunium are the spins alone, without the orbital moments that spin–orbit coupling brings. The real moments on neptunium, and their order, may be quite different, or they may vanish.", "r²SCAN puts the filled 5f levels of neptunium too high and the empty ones too low, so the real gap may be much wider than r²SCAN's, as it was by 1.5 to 2 eV in our tests of three dioxides.", "With spin–orbit coupling a gap in r²SCAN is usually too narrow, so it needn't be nearer the real one than the gap without.", "r²SCAN can choose the wrong magnetic order, or give one to a crystal that really has none."], "caution": "The crystal's structure or ground state is in some doubt; see the notes after the results.", "values": {"refractive_index_at_long_wavelengths": 2.14, "electronic_permittivity": 4.58, "refractive_index_at_589_nm": 2.23, "refractive_index_at_589_nm_by_polarisation": {"at 11° from a": 2.16, "along b": 2.24, "at 40° from c": 2.29}, "birefringence_at_long_wavelengths": 0.091, "birefringence_at_589_nm": 0.137, "abbe_number": null, "onset_of_direct_absorption_at_1_per_μm_eV": 3.25, "onset_above_band_gap_eV": 0.62, "onset_of_direct_absorption_at_10_per_μm_eV": 3.74, "direct_absorption_at_589_nm_per_μm": 0, "efficiency_of_an_ideal_solar_cell_0.5_μm_thick_by_direct_absorption_percent": 2.3}, "structure": {"cell": {"a": 12.868, "b": 7.944, "c": 7.246, "beta": 119.32}, "sites": [["Tl", "4i", 0.3269, 0, 0.5344], ["Hg", "2a", 0, 0, 0], ["Np", "2c", 0, 0, 0.5], ["Np", "4e", 0.25, 0.25, 0], ["O", "4i", 0.083, 0, 0.3185], ["O", "4i", 0.2527, 0, 0.1102], ["O", "8j", 0.1179, 0.1842, 0.6842], ["O", "8j", 0.1378, 0.3025, 0.069]], "relaxed_in": "r²SCAN", "starting_structure": "a calculated one from the Alexandria database"}, "ground_state": {"method": "r²SCAN", "program": "dft", "energy_above_hull_meV_per_atom": 54, "magnetic_order": "ferromagnetic", "kind_of_order_is_decided_in_this_method": false}, "notes_on_the_results": {"notes": ["Every transition is moved up by 1.89 eV, which makes the least direct gap 2.73 eV, as in HSE06. The band gap in HSE06 is 2.62 eV, and without a phonon or the flip of a spin nothing is absorbed between the two.", "The transition across r²SCAN's least direct gap, at the zone-boundary point k = (0, 0, 0.5), is forbidden or nearly so: its Kane energy 2|p|²/m is under 0.01 eV. The first transition at that point whose mean Kane energy is 1 eV or more lies 1.82 eV higher.", "Direct absorption that is under 1 per μm, but can still matter in a thick piece, begins at the least direct gap of 2.73 eV.", "Some polarisation reaches 1 per μm at 2.77 eV, and each has done so by 3.49 eV. But they don't all reach it at once until 3.73 eV.", "Up to 10 eV, the mean ε₂, smoothed by 0.1 eV, has peaks of 3.6 at 4.1 eV, 3.7 at 5.2 eV and 4.7 at 8.0 eV.", "The mean index rises by 0.0811 from 656 to 486 nm, for an Abbe number of 15.2, which doesn't count, since the crystal absorbs at or near those wavelengths.", "Sunlight (AM1.5G) offers 4.8 mA/cm² above the band gap of 2.62 eV, of which a film 500 nm thick on a mirror, with no reflection at its front, absorbs 1.1 by direct transitions. With only the radiative loss of a perfect absorber with that gap, a film's efficiency would be 2.3%. That is as uncertain as the absorption near the edge.", "The shift exceeds the gap that it corrects, so the strength of the absorption near the edge is uncertain. Where that absorption is strong, the index is uncertain too, even at long wavelengths. In a magnet one shift for all transitions is crude, and those within an ion's own shell, which colour many such crystals, are missing. With Tl and Np, spin–orbit coupling could lower the edge by anything from almost nothing to about 1.2 eV, and no value from this spectrum is corrected for that. If p, d or f levels of Tl, Hg and Np form a band edge, spin–orbit coupling mixes them, which can brighten a weak or forbidden transition, though not one that parity forbids, and can shrink the spread between polarisations. r²SCAN misplaces the f levels of Np, so the transitions from or to them are unreliable.", "The remaining notes are on the crystal's structure and ground state.", "The crystal's relaxation began in space group R-3m with 18 atoms in the primitive cell, and didn't keep that symmetry.", "The magnetic order is undecided, since the lowest states are too close to rank with confidence."]}, "run_times": {"this_property": ["HSE06 single point with band energies, 2 runs (18 atoms, 3×3×3 k-mesh, bands at 5 k-points, spin-polarised): 4.4 to 6.8 min each on 16 vCPUs (Intel Xeon).", "PBEsol+U single point, 2 runs (18 atoms, 2×2×2 k-mesh, spin-polarised): 30 to 33 s each on 4 vCPUs (Intel Xeon).", "PBEsol+U search for the lowest filling of the orbitals (18 atoms, 2×2×2 k-mesh, spin-polarised, light settings): 4.5 min on 4 vCPUs (Intel Xeon).", "r²SCAN single point with independent-particle optics, 2 runs (18 atoms, 196 k-points, spin-polarised): 2.1 min (1 k-point for the optics, 61 empty bands) and 17 min (101 empty bands, k·p interpolation between the k-points) on 16 vCPUs (Intel Xeon).", "Together these used 8.3 vCPU-hours."]}}